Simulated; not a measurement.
{"formula": "CsHgCl2", "space_group": "I4/mmm", "property": "Bader charges", "method": {"name": "r²SCAN+rVV10, with Bader's analysis of the density", "program": "our DFT code", "known_error": "In our tests on over 100 crystals, our DFT code's and VASP's mean charges of an element differed by 0.01 e in the median, and by about 0.3 e at most, in perchlorates, where our DFT code's match a calculation with all the electrons."}, "notes": ["A Bader charge is not an oxidation state: in a salt it's usually smaller, and in an alloy it also counts how the atoms share the space.", "Our own script averages the atoms' charges, and gives any maximum of the density on a bond between two like atoms of a non-metal or metalloid to those atoms.", "Electrons between the atoms, as in an electride, count as an atom's unless the density has a maximum there.", "The values leave out spin–orbit coupling.", "The remaining notes are on the crystal's structure and ground state.", "The ground state's two gaps alone don't show whether spin–orbit coupling has inverted the bands."], "caution": "The crystal's structure or ground state is in some doubt; see the notes after the results.", "structure": {"cell": {"a": 7.481, "c": 9.202}, "sites": [["Cs", "4c", 0, 0.5, 0], ["Hg", "4e", 0, 0, 0.1444], ["Cl", "8f", 0.25, 0.25, 0.25]], "relaxed_in": "r²SCAN+rVV10", "starting_structure": "a calculated one from the Alexandria database"}, "values": {"mean_charges_e": {"Cs": 0.86, "Hg": 0.5, "Cl": -0.68}, "mean_basin_volumes_Å3": {"Cs": 35.3, "Hg": 25.6, "Cl": 30.9}}, "ground_state": {"method": "r²SCAN+rVV10", "program": "our DFT code", "energy_above_hull_meV_per_atom": 49, "magnetic_order": "none"}, "notes_on_the_results": {"notes": ["The basins leave out 5% of the cell, where the density is under 0.001 electrons per bohr³.", "The remaining notes are on the crystal's structure and ground state.", "The crystal's relaxation began in space group I4mm with 8 atoms in the primitive cell, and ended within 0.03 Å of the higher symmetry of space group I4/mmm.", "The ground state's bands, in r²SCAN+rVV10, touch or overlap only slightly, and that functional can close a real gap."]}, "run_times": {"this_property": ["Our DFT code, r²SCAN+rVV10 single point with Bader charges (8 atoms, 144 k-points): 34 s on 4 vCPUs (Intel Xeon)."]}}